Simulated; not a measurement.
{"formula": "Ca2CrTaO6", "space_group": "P2_1/c", "property": "surface energy and band edges", "of": {"face": "(0 1 0)", "termination": "2 O, with Ca at 0.90 Å beneath it as cut"}, "method": {"name": "r²SCAN+U (U = 1 eV on Cr) on a slab, with HSE06 for the band edges that are marked so", "program": "dft", "known_error": "Magnets with a gap are untested, and on ten faces of other crystals ionisation energies were on average 0.8 eV too low in r²SCAN and 0.4 eV off in HSE06, and up to 1.7 and 1.1 too low. No slab in those tests had a U."}, "notes": ["The slab was started in the crystal's magnetic order, and no other was tried at the face.", "The band edges are the crystal's own, and leave out the face's states in the gap.", "The moments are sizes, for each element's outermost atoms, however deep those lie. Each is within a sphere whose radius is about 0.4 of its atom's shortest bond, so a change in that bond at the face changes the value by that alone.", "The cut breaks 14.4 Ca–O (2.43 to 2.60 Å), 4.8 Cr–O (1.99 Å) and 4.8 Ta–O (1.98 Å) bonds per nm², for the two new faces together.", "With a U, the d or f electrons at a face may have several states, and no other was sought.", "The slab is bare and stoichiometric. A learned potential (PET-OMat) chose its cut and starting positions, from which r²SCAN+U relaxed it, with its middle held. A reconstruction may have been missed.", "The values leave out spin–orbit coupling.", "The remaining notes are on the crystal's structure and ground state.", "In our tests on oxides, the gap in r²SCAN with a U missed measured ones by 0.5 eV on average, and was about as often too wide as too narrow.", "r²SCAN+U can choose the wrong magnetic order, or give one to a crystal that really has none."], "caution": "The crystal's structure or ground state is in some doubt; see the notes after the results.", "structure": {"cell": {"a": 5.406, "b": 5.517, "c": 9.393, "beta": 124.93}, "sites": [["Ca", "4e", 0.2383, 0.0454, 0.7486], ["Cr", "2a", 0, 0, 0], ["Ta", "2d", 0.5, 0, 0.5], ["O", "4e", 0.1639, 0.2067, 0.4574], ["O", "4e", 0.2495, 0.7088, 0.455], ["O", "4e", 0.3343, 0.0235, 0.2503]], "relaxed_in": "r²SCAN+U (U = 1 eV on Cr)", "starting_structure": "a calculated one from the Materials Project", "slab": {"atoms": 60, "thickness_A": 16.6, "surface_cell": {"a": 5.41, "b": 7.7, "gamma": 90.2}}}, "values": {"surface_energy_J_per_m2": 1.62, "ionisation_energy_eV": 5.87, "electron_affinity_eV": 3.03, "ionisation_energy_hse06_eV": 6.78, "electron_affinity_hse06_eV": 2.6, "gap_at_face_eV": 1.86, "filled_surface_states_above_valence_top_eV": 0.75, "empty_surface_states_below_conduction_bottom_eV": 0.23, "tensile_surface_stress_averaged_over_directions_N_per_m": 0.5, "outer_atoms_move_out_from_slab_middle_A": {"O": -0.21}, "moment_within_spheres_of_topmost_atoms_μB": {"Cr": 2.22}, "their_moment_within_spheres_in_the_crystal_μB": {"Cr": 2.4}}, "ground_state": {"method": "r²SCAN+U", "program": "dft", "energy_above_hull_meV_per_atom": 0, "magnetic_order": "antiferromagnetic"}, "notes_on_the_results": {"notes": ["The remaining notes are on the crystal's structure and ground state.", "Learned potentials relaxed some other structures of this formula and put them higher, and DFT didn't calculate them, so one may still be lower."]}, "run_times": {"this_property": ["The learned potential PET-OMat, first guess at the structure, which DFT may not use (20 atoms): 10 s on 4 vCPUs (AMD EPYC).", "The learned potential PET-OMat, screening and relaxations of candidate slabs, 3 runs (at most 96 atoms): from 94 s (1 face) to 6.1 min (14 faces) on 16 vCPUs, summing to 9.3 min.", "r²SCAN+U single point, 13 runs (spin-polarised): from 9 s (20 atoms, 60 k-points) to 1.8 min (60 atoms, 12 k-points, cell with vacuum) on 16 vCPUs, summing to 9.2 min.", "r²SCAN+U relaxation in a fixed cell, 6 runs (9 k-points, spin-polarised, cell with vacuum): from 34 s (40 atoms, 5 steps) to 96 s (60 atoms, 6 steps) on 16 vCPUs (AMD EPYC), summing to 6.5 min.", "r²SCAN+U single point with band energies, 4 runs (spin-polarised): from 9 s (20 atoms, 36 k-points, bands at 1 k-point) to 5.2 min (60 atoms, 16 k-points, bands at 38 k-points, cell with vacuum) on 16 vCPUs, summing to 11 min.", "HSE06 single point with band energies (20 atoms, 36 k-points, bands at 5 k-points, spin-polarised): 52 s on 16 vCPUs (AMD EPYC).", "HSE06 single point, 3 runs (40 atoms, spin-polarised, cell with vacuum): from 1.8 min (9 k-points) to 2.4 min (6 k-points) on 16 vCPUs (AMD EPYC), summing to 6.2 min.", "Together these used 11 vCPU-hours.", "These runs were for 3 cuts of its faces together."]}}